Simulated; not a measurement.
{"series": "Permittivity and gap: anatase TiO₂ with n times 1 Si for Ti, with its cations in a quasi-random order, stress-free", "what_changes": "the share", "about": "These values are gathered from the members' own records, and the series may have further members that aren't given here. A pair of members is compared in the methods that have both. The methods disagree on it if two put it in opposite orders, each by more than any stated margin, and it's otherwise too close to tell if one is within that margin. Signs are counted likewise. A percentage is null where the mean size is within the margin. Agreement between methods doesn't show that they're right.", "quantities": [{"quantity": "1000 over the mean static permittivity", "methods_and_checks": [{"for": ["n = 0"], "about": "DFT in VASP at 0 K, in small ordered cells, from structures that the learned potential PET-MAD proposed. Each functional has its own relaxations. A ferroelectric cell's permittivity is that of one frozen domain. So a dopant or strain that makes it more polar can lower it here, and yet raise it at room temperature, by bringing the Curie point nearer. No such permittivity has a check against measurements. Of the checks against measurements that bear on such cells, r²SCAN+rVV10 passed 1 and missed 2, as the members' records say."}, {"for": ["n = 1 in 16 formula units, Ti₁₅SiO₃₂", "n = 1 in 8 formula units, Ti₇SiO₁₆", "n = 2 in 8 formula units, Ti₆Si₂O₁₆", "n = 3 in 8 formula units, Ti₅Si₃O₁₆", "n = 4 in 8 formula units, Ti₄Si₄O₁₆"], "about": "DFT in VASP at 0 K, in small ordered cells, from structures that the learned potential PET-MAD proposed. Each functional has its own relaxations. A ferroelectric cell's permittivity is that of one frozen domain. So a dopant or strain that makes it more polar can lower it here, and yet raise it at room temperature, by bringing the Curie point nearer. No such permittivity has a check against measurements. Of the checks against measurements that bear on such cells, r²SCAN+rVV10 passed 1 and missed 3, as the members' records say. It missed the check of changes with doping and alloying. A doped cell is one arrangement in one shape of cell, either of which can decide the sign of a change."}], "members": [{"member": "n = 0", "r²SCAN+rVV10": 21.0, "PBEsol": 19.3, "LDA": 22.4}, {"member": "n = 1 in 16 formula units, Ti₁₅SiO₃₂", "r²SCAN+rVV10": 23.9, "PBEsol": 22.3, "LDA": 25.6}, {"member": "n = 1 in 8 formula units, Ti₇SiO₁₆", "r²SCAN+rVV10": 27.3, "PBEsol": 25.8, "LDA": 29.3}, {"member": "n = 2 in 8 formula units, Ti₆Si₂O₁₆", "r²SCAN+rVV10": 34.2, "PBEsol": 32.4, "LDA": 35.6}, {"member": "n = 3 in 8 formula units, Ti₅Si₃O₁₆", "r²SCAN+rVV10": 40.3, "PBEsol": 38.3, "LDA": 41.7}, {"member": "n = 4 in 8 formula units, Ti₄Si₄O₁₆", "note": "As the cell repeats, its added Si atoms form endless sheets of sites under 4 Å apart. Its own record lists a doubt.", "r²SCAN+rVV10": 51.8, "PBEsol": 51.5, "LDA": 54.0}], "agreement": {"margin": 0.6, "all methods": {"on_each_member's_sign": {"agree": 6, "disagree": 0}, "on_each_pair's_order": {"agree": 15, "disagree": 0}}, "PBEsol against r²SCAN+rVV10": {"on_each_member's_sign": {"agree": 6, "disagree": 0}, "on_each_pair's_order": {"agree": 15, "disagree": 0}, "mean_difference": -1.48, "mean_absolute_difference_as_percent_of_the_mean_size": 4.5, "mean_absolute_difference_in_changes_between_members_as_percent_of_their_mean_size": 4.5}, "LDA against r²SCAN+rVV10": {"on_each_member's_sign": {"agree": 6, "disagree": 0}, "on_each_pair's_order": {"agree": 15, "disagree": 0}, "mean_difference": 1.68, "mean_absolute_difference_as_percent_of_the_mean_size": 5.1, "mean_absolute_difference_in_changes_between_members_as_percent_of_their_mean_size": 2.9}}}, {"quantity": "the permittivity between fields of ±1 MV/cm along the most polarisable axis", "methods_and_checks": [{"for": ["n = 0"], "about": "DFT in VASP at 0 K, in small ordered cells, from structures that the learned potential PET-MAD proposed. Each functional has its own relaxations. Of the checks against measurements that bear on such cells, r²SCAN+rVV10 passed none and missed 1, as the members' records say."}, {"for": ["n = 1 in 16 formula units, Ti₁₅SiO₃₂", "n = 1 in 8 formula units, Ti₇SiO₁₆", "n = 2 in 8 formula units, Ti₆Si₂O₁₆", "n = 3 in 8 formula units, Ti₅Si₃O₁₆", "n = 4 in 8 formula units, Ti₄Si₄O₁₆"], "about": "DFT in VASP at 0 K, in small ordered cells, from structures that the learned potential PET-MAD proposed. Each functional has its own relaxations. Of the checks against measurements that bear on such cells, r²SCAN+rVV10 passed none and missed 1, as the members' records say. A doped cell is one arrangement in one shape of cell, either of which can decide the sign of a change."}], "members": [{"member": "n = 0", "r²SCAN+rVV10": 57.3, "PBEsol": 62.6, "LDA": 53.1}, {"member": "n = 1 in 16 formula units, Ti₁₅SiO₃₂", "r²SCAN+rVV10": 49.7, "PBEsol": 53.3, "LDA": 45.4}, {"member": "n = 1 in 8 formula units, Ti₇SiO₁₆", "r²SCAN+rVV10": 42.8, "PBEsol": 45.5, "LDA": 39.3}, {"member": "n = 2 in 8 formula units, Ti₆Si₂O₁₆", "r²SCAN+rVV10": 32.9, "PBEsol": 34.6, "LDA": 31.0}, {"member": "n = 3 in 8 formula units, Ti₅Si₃O₁₆", "r²SCAN+rVV10": 26.6, "PBEsol": 27.7, "LDA": 25.1}, {"member": "n = 4 in 8 formula units, Ti₄Si₄O₁₆", "note": "As the cell repeats, its added Si atoms form endless sheets of sites under 4 Å apart. Its own record lists a doubt.", "r²SCAN+rVV10": 21.9, "PBEsol": 21.9, "LDA": 20.7}], "agreement": {"margin": 1.6, "all methods": {"on_each_member's_sign": {"agree": 6, "disagree": 0}, "on_each_pair's_order": {"agree": 15, "disagree": 0}}, "PBEsol against r²SCAN+rVV10": {"on_each_member's_sign": {"agree": 6, "disagree": 0}, "on_each_pair's_order": {"agree": 15, "disagree": 0}, "mean_difference": 2.4, "mean_absolute_difference_as_percent_of_the_mean_size": 6.2, "mean_absolute_difference_in_changes_between_members_as_percent_of_their_mean_size": 13.7}, "LDA against r²SCAN+rVV10": {"on_each_member's_sign": {"agree": 6, "disagree": 0}, "on_each_pair's_order": {"agree": 15, "disagree": 0}, "mean_difference": -2.77, "mean_absolute_difference_as_percent_of_the_mean_size": 7.2, "mean_absolute_difference_in_changes_between_members_as_percent_of_their_mean_size": 9.8}}}, {"quantity": "the gap, in eV", "methods_and_checks": [{"for": ["n = 0"], "about": "DFT in VASP at 0 K, in small ordered cells, from structures that the learned potential PET-MAD proposed. Each functional has its own relaxations, but for the hybrids and any G₀W₀, which are on the r²SCAN+rVV10 structures. Of the checks against measurements that bear on such cells, HSE06 passed 1 and missed none, as the members' records say."}, {"for": ["n = 1 in 16 formula units, Ti₁₅SiO₃₂", "n = 1 in 8 formula units, Ti₇SiO₁₆", "n = 2 in 8 formula units, Ti₆Si₂O₁₆", "n = 3 in 8 formula units, Ti₅Si₃O₁₆", "n = 4 in 8 formula units, Ti₄Si₄O₁₆"], "about": "DFT in VASP at 0 K, in small ordered cells, from structures that the learned potential PET-MAD proposed. Each functional has its own relaxations, but for the hybrids and any G₀W₀, which are on the r²SCAN+rVV10 structures. Of the checks against measurements that bear on such cells, HSE06 passed 1 and missed none, as the members' records say. A doped cell is one arrangement in one shape of cell, either of which can decide the sign of a change."}], "members": [{"member": "n = 0", "r²SCAN+rVV10": 2.55, "PBEsol": 2.14, "LDA": 2.11, "HSE06": 3.69, "dielectric-dependent hybrid": 3.5, "G₀W₀": 3.91}, {"member": "n = 1 in 16 formula units, Ti₁₅SiO₃₂", "r²SCAN+rVV10": 2.35, "PBEsol": 1.97, "LDA": 1.94, "HSE06": 3.5, "dielectric-dependent hybrid": 3.35}, {"member": "n = 1 in 8 formula units, Ti₇SiO₁₆", "r²SCAN+rVV10": 2.18, "PBEsol": 1.81, "LDA": 1.77, "HSE06": 3.34, "dielectric-dependent hybrid": 3.23}, {"member": "n = 2 in 8 formula units, Ti₆Si₂O₁₆", "r²SCAN+rVV10": 2.3, "PBEsol": 1.91, "LDA": 1.87, "HSE06": 3.49, "dielectric-dependent hybrid": 3.47}, {"member": "n = 3 in 8 formula units, Ti₅Si₃O₁₆", "r²SCAN+rVV10": 2.42, "PBEsol": 2.03, "LDA": 1.99, "HSE06": 3.65, "dielectric-dependent hybrid": 3.74}, {"member": "n = 4 in 8 formula units, Ti₄Si₄O₁₆", "note": "As the cell repeats, its added Si atoms form endless sheets of sites under 4 Å apart. Its own record lists a doubt.", "r²SCAN+rVV10": 2.19, "PBEsol": 1.8, "LDA": 1.75, "HSE06": 3.43, "dielectric-dependent hybrid": 3.7}], "agreement": {"margin": 0.02, "all methods": {"on_each_member's_sign": {"agree": 6, "disagree": 0}, "on_each_pair's_order": {"agree": 9, "disagree": 5, "too_close_to_tell": 1}}, "PBEsol against r²SCAN+rVV10": {"on_each_member's_sign": {"agree": 6, "disagree": 0}, "on_each_pair's_order": {"agree": 14, "disagree": 0, "too_close_to_tell": 1}, "mean_difference": -0.388, "mean_absolute_difference_as_percent_of_the_mean_size": 16.7, "mean_absolute_difference_in_changes_between_members_as_percent_of_their_mean_size": 8.9}, "LDA against r²SCAN+rVV10": {"on_each_member's_sign": {"agree": 6, "disagree": 0}, "on_each_pair's_order": {"agree": 14, "disagree": 0, "too_close_to_tell": 1}, "mean_difference": -0.427, "mean_absolute_difference_as_percent_of_the_mean_size": 18.3, "mean_absolute_difference_in_changes_between_members_as_percent_of_their_mean_size": 9.3}, "HSE06 against r²SCAN+rVV10": {"on_each_member's_sign": {"agree": 6, "disagree": 0}, "on_each_pair's_order": {"agree": 13, "disagree": 0, "too_close_to_tell": 2}, "mean_difference": 1.19, "mean_absolute_difference_as_percent_of_the_mean_size": 50.8, "mean_absolute_difference_in_changes_between_members_as_percent_of_their_mean_size": 29.7}, "dielectric-dependent hybrid against r²SCAN+rVV10": {"on_each_member's_sign": {"agree": 6, "disagree": 0}, "on_each_pair's_order": {"agree": 9, "disagree": 5, "too_close_to_tell": 1}, "mean_difference": 1.17, "mean_absolute_difference_as_percent_of_the_mean_size": 50.0, "mean_absolute_difference_in_changes_between_members_as_percent_of_their_mean_size": 149.8}}}]}